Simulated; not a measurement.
{"material": "amorphous Y₀.₇Zr₀.₃O₁.₄₁N₀.₁₆ on Si", "family": "amorphous insulators on silicon, germanium and other cubic channels", "design": {"channel": "Si", "host": "Y", "guest": "Zr", "share": 0.3, "nitrogen": 0.1}, "what": "one periodic stack of amorphous Y₀.₇Zr₀.₃O₁.₄₁N₀.₁₆ and Si(001), with two interfaces", "formula": "Y30Zr13N8O75Si88", "method": "A stack is periodic, with two abrupt interfaces on Si(001), and has no native oxide, interlayer, hydrogen or fixed charge. The insulator has just enough extra anions to take the electrons of the faces' cut bonds. The insulator was melted and quenched between the faces by the learned potential PET-MAD, with every mass set to 25 u, under restraints that keep the channel whole, its back bonds free of anions, the anions apart and the film unpolarised. Then r²SCAN relaxed it for up to about eight steps at one k-point, with the channel's inner planes held, and lined up the two sides by the potentials at their atoms. The insulator's edges are medians over 6 cells of the glass alone, which PET-MAD quenched and r²SCAN relaxed. They are from PBE0 with 1/ε∞ of exact exchange, in one snapshot of PET-MAD's zero-point and 300 K vibrations. The channel's edges are HSE06's at r²SCAN's lattice, with the valence edge raised as spin–orbit coupling raises r²SCAN's. The code is our DFT code, but for the channel's lattice and spin–orbit shift and the glass's ε∞, which are VASP's.", "check_against_measurements": {"summary": "This method failed its check, against internal photoemission from one group on 12 channels and photoemission from seven groups on silicon. Between channels, a change in the insulator's conduction edge over the channel's valence edge was 0.68 eV off (root mean square), where 0.5 was allowed and predicting no change gives 0.70. A change of insulator was 0.69 eV off for electrons, against 0.64, and 0.87 for holes, against 0.92. Without silica, both were about twice as far off as predicting no change. Against internal photoemission, the conduction edges of insulators other than silica lay 0.5 eV too low on silicon, on average, and 0.5 eV too high on germanium. Barriers for holes were 0.7 eV too high on average, and Al₂O₃'s and HfO₂'s on silicon 0.9 to 2.3 eV too high. Nine of the alloy channels weren't compared, SiGe among them. The channel's gap, which the barrier for electrons subtracts, is unchecked, as are the density, the permittivity and the bonds.", "properties": {}}, "caveats": ["The potential feels no long-range field, and it sets where the ions near the interface end up, and so the interface's dipole. Melting eight pairs again in r²SCAN moved their mean barriers by up to 0.7 eV, and the standard errors leave that out.", "A stack has a gap if r²SCAN gives it over 0.3 eV at its one k-point. The others are averaged in, and the mean is unsound if they are the majority.", "By our own rule, a cell is partly crystallised if its cations' strongest Bragg peak is over half a perfect crystal's. Glassy ones have 0.15 to 0.4 of it, and some lie between.", "The hybrid's gaps of these glasses can miss those of real films by about 2 eV either way. Silica's is 9.9 eV against a measured 8.9 (Afanas'ev and Stesmans, 2000)."], "against_photoemission": "This very pair wasn't compared. In the check's Y₂O₃ on Si, the insulator's conduction edge over the channel's valence edge is 0.13 eV below the median of 2 series of measurements (whose values span 0.4 eV), and the barrier for holes is 0.14 eV below the median of 2 series of measurements (whose values span 0.8 eV). Nitrogen moves the valence edge, and this design may miss by another amount.", "this_stack": {"electron_barrier_ev": 1.896, "hole_barrier_ev": 1.828, "r2scan_gap_at_one_k_point_ev": 1.217}, "mean_of_all_stacks": {"electron_barrier_ev": 1.477, "hole_barrier_ev": 2.247, "percent_with_a_gap": 100.0}, "partly_crystallised": false, "strongest_bragg_peak_of_the_cations": 0.22, "mean_atom_of_the_channel_faces": {"bonds_to_insulator_anions": 2.0, "bonds_to_insulator_cations": 0.0, "bonds_along_the_face": 0.0, "share_with_under_four_bonds": 0.0}, "largest_force_left_ev_angstrom": 0.159, "quench_ps": 13.8, "structure_from_learned_potential": {"lattice_angstrom": [[10.88, 0.0, 0.0], [0.0, 10.88, 0.0], [0.0, 0.0, 30.817]], "sites_fractional": [["Si", 0.0246, 0.0027, 0.4445], ["Si", 0.2195, 0.2253, 0.4408], ["Si", 0.9631, 0.4745, 0.4381], ["Si", 0.2613, 0.7674, 0.4459], ["Si", 0.4717, 0.9691, 0.4389], ["Si", 0.7563, 0.2718, 0.4438], ["Si", 0.5206, 0.5111, 0.4478], ["Si", 0.7298, 0.7205, 0.4436], ["Si", 0.1158, 0.37, 0.398], ["Si", 0.3671, 0.1198, 0.3979], ["Si", 0.1252, 0.8685, 0.3971], ["Si", 0.3714, 0.6188, 0.4037], ["Si", 0.62, 0.3753, 0.3977], ["Si", 0.8682, 0.1152, 0.4033], ["Si", 0.6207, 0.8635, 0.398], ["Si", 0.8634, 0.6194, 0.3948], ["Si", 0.992, 0.2427, 0.3546], ["Si", 0.2471, 0.9964, 0.3524], ["Si", 0.9962, 0.7461, 0.3535], ["Si", 0.2469, 0.4983, 0.3559], ["Si", 0.4958, 0.2464, 0.3545], ["Si", 0.7456, 0.9961, 0.3552], ["Si", 0.4934, 0.7415, 0.3544], ["Si", 0.7428, 0.495, 0.3512], ["Si", 0.125, 0.125, 0.3089], ["Si", 0.375, 0.375, 0.3089], ["Si", 0.125, 0.625, 0.3089], ["Si", 0.375, 0.875, 0.3089], ["Si", 0.625, 0.125, 0.3089], ["Si", 0.875, 0.375, 0.3089], ["Si", 0.625, 0.625, 0.3089], ["Si", 0.875, 0.875, 0.3089], ["Si", 0.0, 0.0, 0.2648], ["Si", 0.25, 0.25, 0.2648], ["Si", 0.0, 0.5, 0.2648], ["Si", 0.25, 0.75, 0.2648], ["Si", 0.5, 0.0, 0.2648], ["Si", 0.75, 0.25, 0.2648], ["Si", 0.5, 0.5, 0.2648], ["Si", 0.75, 0.75, 0.2648], ["Si", 0.125, 0.375, 0.2206], ["Si", 0.375, 0.125, 0.2206], ["Si", 0.125, 0.875, 0.2206], ["Si", 0.375, 0.625, 0.2206], ["Si", 0.625, 0.375, 0.2206], ["Si", 0.875, 0.125, 0.2206], ["Si", 0.625, 0.875, 0.2206], ["Si", 0.875, 0.625, 0.2206], ["Si", 0.0, 0.25, 0.1765], ["Si", 0.25, 0.0, 0.1765], ["Si", 0.0, 0.75, 0.1765], ["Si", 0.25, 0.5, 0.1765], ["Si", 0.5, 0.25, 0.1765], ["Si", 0.75, 0.0, 0.1765], ["Si", 0.5, 0.75, 0.1765], ["Si", 0.75, 0.5, 0.1765], ["Si", 0.125, 0.125, 0.1324], ["Si", 0.375, 0.375, 0.1324], ["Si", 0.125, 0.625, 0.1324], ["Si", 0.375, 0.875, 0.1324], ["Si", 0.625, 0.125, 0.1324], ["Si", 0.875, 0.375, 0.1324], ["Si", 0.625, 0.625, 0.1324], ["Si", 0.875, 0.875, 0.1324], ["Si", 0.0077, 0.9986, 0.0861], ["Si", 0.2443, 0.2534, 0.0877], ["Si", 0.0066, 0.5009, 0.0884], ["Si", 0.2493, 0.7488, 0.0863], ["Si", 0.5051, 0.9972, 0.0865], ["Si", 0.7528, 0.2454, 0.088], ["Si", 0.5024, 0.501, 0.0885], ["Si", 0.7465, 0.7532, 0.0873], ["Si", 0.132, 0.3857, 0.0398], ["Si", 0.3707, 0.1243, 0.047], ["Si", 0.1316, 0.8739, 0.0386], ["Si", 0.3814, 0.6263, 0.0426], ["Si", 0.6252, 0.3711, 0.0459], ["Si", 0.8897, 0.1327, 0.0423], ["Si", 0.6304, 0.8751, 0.0367], ["Si", 0.8804, 0.6297, 0.0478], ["Si", 0.9799, 0.2899, 0.9961], ["Si", 0.2742, 0.9943, 0.9962], ["Si", 0.9841, 0.7596, 0.998], ["Si", 0.2976, 0.4776, 0.9958], ["Si", 0.4842, 0.2563, 0.0038], ["Si", 0.796, 0.9867, 0.9977], ["Si", 0.4712, 0.7657, 0.9927], ["Si", 0.7628, 0.4936, 0.0075], ["O", 0.076, 0.3038, 0.8593], ["O", 0.4879, 0.4571, 0.4958], ["Y", 0.8358, 0.3225, 0.9057], ["O", 0.6941, 0.7235, 0.614], ["Y", 0.5099, 0.6365, 0.7276], ["N", 0.9373, 0.7519, 0.6654], ["O", 0.439, 0.2085, 0.5517], ["Y", 0.7319, 0.9767, 0.5031], ["O", 0.4122, 0.448, 0.866], ["O", 0.9179, 0.4504, 0.6179], ["Zr", 0.5863, 0.3291, 0.5367], ["O", 0.2922, 0.2696, 0.6192], ["O", 0.4196, 0.1159, 0.7085], ["Y", 0.7233, 0.6391, 0.9059], ["Zr", 0.7942, 0.5104, 0.7403], ["Y", 0.5709, 0.9767, 0.9366], ["O", 0.3407, 0.5964, 0.7816], ["O", 0.5477, 0.967, 0.8012], ["O", 0.8171, 0.4851, 0.8059], ["Y", 0.0204, 0.9787, 0.8077], ["O", 0.1144, 0.1229, 0.4578], ["Y", 0.5034, 0.2875, 0.7393], ["O", 0.7036, 0.5781, 0.971], ["O", 0.9176, 0.9332, 0.7428], ["O", 0.5299, 0.1777, 0.9619], ["O", 0.2332, 0.991, 0.7896], ["O", 0.8408, 0.1081, 0.5375], ["Y", 0.8537, 0.1132, 0.7196], ["O", 0.9824, 0.6519, 0.5581], ["O", 0.6747, 0.24, 0.4869], ["O", 0.868, 0.3684, 0.4601], ["O", 0.2302, 0.0644, 0.9531], ["O", 0.2967, 0.3105, 0.7604], ["O", 0.2771, 0.2826, 0.4841], ["Y", 0.2457, 0.386, 0.8305], ["O", 0.1698, 0.5727, 0.8666], ["O", 0.8948, 0.507, 0.8925], ["O", 0.7965, 0.9825, 0.8319], ["O", 0.1848, 0.6993, 0.7189], ["O", 0.663, 0.7775, 0.7447], ["Y", 0.1783, 0.0721, 0.6302], ["O", 0.3015, 0.1926, 0.8697], ["Y", 0.3766, 0.0133, 0.8383], ["Y", 0.4778, 0.2756, 0.8991], ["O", 0.241, 0.4597, 0.5627], ["O", 0.6989, 0.5801, 0.6865], ["O", 0.3474, 0.8108, 0.8463], ["Y", 0.9237, 0.4403, 0.5444], ["N", 0.8014, 0.7753, 0.488], ["Zr", 0.0176, 0.79, 0.7221], ["N", 0.001, 0.9356, 0.4941], ["Y", 0.8704, 0.9187, 0.8988], ["O", 0.0914, 0.4633, 0.7887], ["Y", 0.046, 0.6223, 0.625], ["Y", 0.2176, 0.1257, 0.7349], ["O", 0.9968, 0.549, 0.4825], ["Y", 0.617, 0.4483, 0.8296], ["Zr", 0.2542, 0.2824, 0.5493], ["Y", 0.5503, 0.9549, 0.7245], ["O", 0.6043, 0.4713, 0.758], ["O", 0.8896, 0.873, 0.9796], ["Y", 0.6661, 0.4482, 0.6277], ["O", 0.2664, 0.5407, 0.9496], ["Y", 0.3025, 0.7991, 0.6696], ["O", 0.3945, 0.8211, 0.7408], ["Zr", 0.1316, 0.1591, 0.9031], ["O", 0.057, 0.2756, 0.5448], ["Y", 0.7814, 0.0823, 0.6067], ["Zr", 0.9829, 0.7382, 0.5027], ["Zr", 0.3182, 0.4739, 0.6307], ["Zr", 0.5642, 0.8479, 0.6095], ["Y", 0.4073, 0.0004, 0.5422], ["N", 0.0384, 0.0206, 0.8785], ["O", 0.3913, 0.8987, 0.9817], ["O", 0.6772, 0.8447, 0.9018], ["Zr", 0.7526, 0.7689, 0.6743], ["O", 0.8641, 0.1956, 0.6556], ["O", 0.0863, 0.7828, 0.7949], ["O", 0.7273, 0.4386, 0.5532], ["O", 0.2011, 0.7203, 0.4921], ["O", 0.7964, 0.2424, 0.8407], ["O", 0.8573, 0.3866, 0.986], ["Y", 0.3726, 0.6346, 0.8873], ["O", 0.1726, 0.9471, 0.6867], ["O", 0.7608, 0.0455, 0.95], ["O", 0.6489, 0.3891, 0.8982], ["N", 0.2577, 0.6552, 0.6161], ["O", 0.6307, 0.978, 0.5655], ["O", 0.0012, 0.0327, 0.5985], ["O", 0.5936, 0.6421, 0.8501], ["O", 0.4829, 0.4685, 0.5956], ["O", 0.5459, 0.0845, 0.8783], ["O", 0.1345, 0.4639, 0.6655], ["O", 0.5632, 0.3237, 0.6735], ["Zr", 0.2742, 0.7688, 0.7863], ["O", 0.9149, 0.6511, 0.7508], ["Y", 0.2133, 0.496, 0.7325], ["O", 0.3924, 0.3631, 0.9811], ["Y", 0.9836, 0.6166, 0.8239], ["N", 0.8918, 0.3587, 0.7245], ["O", 0.5037, 0.7772, 0.669], ["O", 0.6218, 0.6207, 0.4556], ["O", 0.3608, 0.8781, 0.4599], ["O", 0.5361, 0.0149, 0.4836], ["Y", 0.9539, 0.3164, 0.7998], ["Y", 0.683, 0.8105, 0.8186], ["Y", 0.3307, 0.6395, 0.5476], ["O", 0.8571, 0.7463, 0.8569], ["O", 0.3821, 0.515, 0.6912], ["O", 0.4873, 0.7158, 0.9435], ["O", 0.5352, 0.2605, 0.8154], ["O", 0.6468, 0.2437, 0.5953], ["N", 0.0266, 0.276, 0.9444], ["N", 0.6866, 0.9548, 0.6612], ["Y", 0.4781, 0.184, 0.6324], ["O", 0.4447, 0.801, 0.5589], ["O", 0.2171, 0.0825, 0.5539], ["Zr", 0.6651, 0.1192, 0.8199], ["O", 0.0209, 0.6849, 0.9552], ["Y", 0.0751, 0.511, 0.9243], ["Zr", 0.0249, 0.0858, 0.5384], ["Zr", 0.9836, 0.3357, 0.6672], ["O", 0.0184, 0.1484, 0.7684], ["O", 0.1096, 0.2013, 0.68], ["O", 0.3899, 0.9886, 0.6182], ["O", 0.6744, 0.1328, 0.7523]]}, "structure_after_r2scan": {"lattice_angstrom": [[10.88, 0.0, 0.0], [0.0, 10.88, 0.0], [0.0, 0.0, 30.817]], "sites_fractional": [["Si", 0.0251, 0.0103, 0.4435], ["Si", 0.2214, 0.2298, 0.4389], ["Si", 0.965, 0.4818, 0.4372], ["Si", 0.2609, 0.7775, 0.443], ["Si", 0.4763, 0.9721, 0.4375], ["Si", 0.7609, 0.2773, 0.4428], ["Si", 0.5257, 0.5155, 0.4463], ["Si", 0.7294, 0.7272, 0.4422], ["Si", 0.1164, 0.3747, 0.3973], ["Si", 0.3698, 0.1229, 0.3976], ["Si", 0.1246, 0.8762, 0.3954], ["Si", 0.3712, 0.6211, 0.4041], ["Si", 0.6227, 0.3786, 0.3969], ["Si", 0.8695, 0.1199, 0.4027], ["Si", 0.621, 0.8661, 0.3962], ["Si", 0.8635, 0.6239, 0.3941], ["Si", 0.9936, 0.2454, 0.3541], ["Si", 0.2503, 0.9999, 0.3515], ["Si", 0.9976, 0.7479, 0.353], ["Si", 0.2486, 0.5003, 0.3553], ["Si", 0.4981, 0.2486, 0.354], ["Si", 0.7474, 0.9984, 0.3546], ["Si", 0.4932, 0.7416, 0.3538], ["Si", 0.7451, 0.497, 0.3506], ["Si", 0.125, 0.125, 0.3089], ["Si", 0.375, 0.375, 0.3089], ["Si", 0.125, 0.625, 0.3089], ["Si", 0.375, 0.875, 0.3089], ["Si", 0.625, 0.125, 0.3089], ["Si", 0.875, 0.375, 0.3089], ["Si", 0.625, 0.625, 0.3089], ["Si", 0.875, 0.875, 0.3089], ["Si", 0.0, 0.0, 0.2648], ["Si", 0.25, 0.25, 0.2648], ["Si", 0.0, 0.5, 0.2648], ["Si", 0.25, 0.75, 0.2648], ["Si", 0.5, 0.0, 0.2648], ["Si", 0.75, 0.25, 0.2648], ["Si", 0.5, 0.5, 0.2648], ["Si", 0.75, 0.75, 0.2648], ["Si", 0.125, 0.375, 0.2206], ["Si", 0.375, 0.125, 0.2206], ["Si", 0.125, 0.875, 0.2206], ["Si", 0.375, 0.625, 0.2206], ["Si", 0.625, 0.375, 0.2206], ["Si", 0.875, 0.125, 0.2206], ["Si", 0.625, 0.875, 0.2206], ["Si", 0.875, 0.625, 0.2206], ["Si", 0.0, 0.25, 0.1765], ["Si", 0.25, 0.0, 0.1765], ["Si", 0.0, 0.75, 0.1765], ["Si", 0.25, 0.5, 0.1765], ["Si", 0.5, 0.25, 0.1765], ["Si", 0.75, 0.0, 0.1765], ["Si", 0.5, 0.75, 0.1765], ["Si", 0.75, 0.5, 0.1765], ["Si", 0.125, 0.125, 0.1324], ["Si", 0.375, 0.375, 0.1324], ["Si", 0.125, 0.625, 0.1324], ["Si", 0.375, 0.875, 0.1324], ["Si", 0.625, 0.125, 0.1324], ["Si", 0.875, 0.375, 0.1324], ["Si", 0.625, 0.625, 0.1324], ["Si", 0.875, 0.875, 0.1324], ["Si", 0.008, 0.998, 0.0866], ["Si", 0.2454, 0.2529, 0.0881], ["Si", 0.0066, 0.5006, 0.0888], ["Si", 0.2497, 0.7485, 0.087], ["Si", 0.5051, 0.9965, 0.0869], ["Si", 0.7534, 0.2448, 0.0882], ["Si", 0.5048, 0.4985, 0.0887], ["Si", 0.7472, 0.752, 0.0877], ["Si", 0.1316, 0.3845, 0.0405], ["Si", 0.3704, 0.1227, 0.0478], ["Si", 0.1319, 0.8732, 0.0395], ["Si", 0.3829, 0.626, 0.0442], ["Si", 0.6261, 0.3683, 0.0454], ["Si", 0.8907, 0.1324, 0.0426], ["Si", 0.63, 0.8741, 0.0374], ["Si", 0.8788, 0.627, 0.0483], ["Si", 0.9817, 0.2883, 0.996], ["Si", 0.274, 0.9934, 0.9972], ["Si", 0.9837, 0.7582, 0.9999], ["Si", 0.2982, 0.4784, 0.9981], ["Si", 0.4828, 0.254, 0.0043], ["Si", 0.7956, 0.9856, 0.9991], ["Si", 0.4705, 0.766, 0.994], ["Si", 0.7642, 0.49, 0.007], ["O", 0.0761, 0.2999, 0.8576], ["O", 0.5011, 0.4537, 0.4934], ["Y", 0.8462, 0.317, 0.9019], ["O", 0.6872, 0.7353, 0.6142], ["Y", 0.5104, 0.6347, 0.7291], ["N", 0.9286, 0.7342, 0.6724], ["O", 0.4475, 0.2249, 0.5493], ["Y", 0.7447, 0.9886, 0.5012], ["O", 0.4152, 0.4466, 0.8677], ["O", 0.921, 0.4507, 0.6172], ["Zr", 0.5975, 0.3382, 0.5356], ["O", 0.2896, 0.2848, 0.6155], ["O", 0.4234, 0.1185, 0.7106], ["Y", 0.7262, 0.6418, 0.9063], ["Zr", 0.788, 0.5096, 0.7422], ["Y", 0.573, 0.9733, 0.9374], ["O", 0.3382, 0.5882, 0.7827], ["O", 0.5518, 0.9592, 0.8013], ["O", 0.815, 0.4647, 0.807], ["Y", 0.0245, 0.9803, 0.8085], ["O", 0.116, 0.1297, 0.4576], ["Y", 0.512, 0.2788, 0.7419], ["O", 0.7033, 0.5718, 0.9701], ["O", 0.9205, 0.9246, 0.7453], ["O", 0.5262, 0.1762, 0.9618], ["O", 0.2359, 0.9829, 0.7896], ["O", 0.8517, 0.1235, 0.5368], ["Y", 0.8416, 0.0886, 0.7148], ["O", 0.988, 0.6603, 0.5582], ["O", 0.6842, 0.2425, 0.4866], ["O", 0.8712, 0.375, 0.4591], ["O", 0.2297, 0.0628, 0.954], ["O", 0.3012, 0.3132, 0.76], ["O", 0.2827, 0.2913, 0.4808], ["Y", 0.2471, 0.3872, 0.8306], ["O", 0.1713, 0.5659, 0.8695], ["O", 0.9019, 0.5067, 0.8929], ["O", 0.8015, 0.9736, 0.8321], ["O", 0.1742, 0.6981, 0.7234], ["O", 0.6608, 0.7789, 0.7424], ["Y", 0.1961, 0.0856, 0.6274], ["O", 0.3049, 0.187, 0.8694], ["Y", 0.38, 0.0044, 0.8384], ["Y", 0.4828, 0.2692, 0.8979], ["O", 0.2697, 0.4781, 0.558], ["O", 0.6907, 0.5812, 0.6881], ["O", 0.3449, 0.804, 0.848], ["Y", 0.9272, 0.4488, 0.5433], ["N", 0.8028, 0.7843, 0.4857], ["Zr", 0.9995, 0.7663, 0.7318], ["N", 0.9988, 0.9459, 0.4932], ["Y", 0.8736, 0.9159, 0.9], ["O", 0.0936, 0.4646, 0.7888], ["Y", 0.0379, 0.6253, 0.6268], ["Y", 0.2217, 0.1208, 0.7336], ["O", 0.9982, 0.5582, 0.4816], ["Y", 0.6142, 0.4482, 0.831], ["Zr", 0.2629, 0.2982, 0.5458], ["Y", 0.5449, 0.9544, 0.7244], ["O", 0.6007, 0.4705, 0.7597], ["O", 0.89, 0.8723, 0.9821], ["Y", 0.6815, 0.4457, 0.6303], ["O", 0.2677, 0.542, 0.9517], ["Y", 0.298, 0.7891, 0.6747], ["O", 0.394, 0.8105, 0.7431], ["Zr", 0.1355, 0.1583, 0.9031], ["O", 0.0679, 0.2913, 0.5429], ["Y", 0.7915, 0.089, 0.605], ["Zr", 0.9809, 0.7475, 0.502], ["Zr", 0.3161, 0.4857, 0.6277], ["Zr", 0.5599, 0.8643, 0.6079], ["Y", 0.4189, 0.0217, 0.5401], ["N", 0.0394, 0.0224, 0.8791], ["O", 0.3906, 0.8981, 0.9829], ["O", 0.6825, 0.8425, 0.9048], ["Zr", 0.7449, 0.7734, 0.6746], ["O", 0.871, 0.1963, 0.6562], ["O", 0.0834, 0.7766, 0.7999], ["O", 0.7331, 0.4497, 0.5537], ["O", 0.1908, 0.738, 0.4886], ["O", 0.8081, 0.2254, 0.8396], ["O", 0.8619, 0.3859, 0.986], ["Y", 0.3679, 0.6313, 0.8903], ["O", 0.2064, 0.9628, 0.6821], ["O", 0.7614, 0.0436, 0.9513], ["O", 0.6565, 0.3772, 0.8969], ["N", 0.2473, 0.6676, 0.6151], ["O", 0.6487, 0.9799, 0.5642], ["O", 0.0155, 0.0437, 0.5964], ["O", 0.6044, 0.6431, 0.8487], ["O", 0.4932, 0.4441, 0.6034], ["O", 0.5495, 0.0771, 0.8784], ["O", 0.1404, 0.4675, 0.663], ["O", 0.5842, 0.3232, 0.678], ["Zr", 0.2703, 0.761, 0.7886], ["O", 0.8876, 0.6553, 0.7644], ["Y", 0.216, 0.4899, 0.7321], ["O", 0.3903, 0.3627, 0.9837], ["Y", 0.9835, 0.6043, 0.8305], ["N", 0.9045, 0.3781, 0.7225], ["O", 0.5002, 0.8045, 0.6688], ["O", 0.6232, 0.6272, 0.4555], ["O", 0.3649, 0.8823, 0.4585], ["O", 0.5461, 0.0184, 0.4813], ["Y", 0.9578, 0.3096, 0.7965], ["Y", 0.6973, 0.8038, 0.8154], ["Y", 0.3048, 0.6737, 0.547], ["O", 0.8613, 0.7423, 0.8603], ["O", 0.3752, 0.5446, 0.6874], ["O", 0.4859, 0.7176, 0.9445], ["O", 0.5405, 0.2554, 0.8172], ["O", 0.6605, 0.2472, 0.5946], ["N", 0.0305, 0.2772, 0.9443], ["N", 0.7085, 0.9653, 0.6665], ["Y", 0.4852, 0.216, 0.6293], ["O", 0.4391, 0.8179, 0.5594], ["O", 0.2285, 0.0962, 0.5508], ["Zr", 0.6695, 0.1115, 0.8211], ["O", 0.0196, 0.6846, 0.9566], ["Y", 0.0759, 0.5073, 0.9288], ["Zr", 0.0347, 0.0987, 0.5361], ["Zr", 0.9906, 0.3345, 0.6665], ["O", 0.0215, 0.1424, 0.7652], ["O", 0.1239, 0.2081, 0.6786], ["O", 0.4203, 0.0227, 0.6127], ["O", 0.6769, 0.1279, 0.7537]]}, "definitions": "The barrier for holes is the channel's valence edge less the insulator's, and that for electrons is the insulator's conduction edge less the channel's. By our own rule, the glass's valence edge passes over one filled level for every 20 anions, which in oxides usually puts it 0.2 to 0.7 eV under the highest, and with nitrogen can put it further. Its conduction edge passes over up to as many empty levels that are spread over fewer than ten atoms.", "run_times": ["r²SCAN and HSE06 on the channel's crystal in our DFT code (8 atoms): 26 s on 16 vCPUs (Intel Xeon).", "melt, quench and vibrations of the glass with PET-MAD, 6 runs (103 atoms): 880 to 2,681 s each on 4 vCPUs (AMD EPYC, Intel Xeon).", "r²SCAN relaxation of the glass in our DFT code, 6 runs (103 atoms): 172 to 468 s each on 16 vCPUs (AMD EPYC, Intel Xeon).", "levels of the glass in our DFT code, once with HSE06 and twice with dielectric-dependent PBE0, 6 runs (103 atoms): 331 to 553 s each on 16 vCPUs (AMD EPYC, Intel Xeon).", "melt and quench of the insulator on the channel with PET-MAD, 10 runs (214 atoms): 528 to 1,082 s each on 16 vCPUs (AMD EPYC, Intel Xeon).", "r²SCAN relaxation of the stack in our DFT code, 10 runs (214 atoms): 134 to 259 s each on 16 vCPUs (AMD EPYC, Intel Xeon)."]}